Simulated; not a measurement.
{"formula": "SrY2Te4", "space_group": "Pnma", "property": "spin–orbit splittings at the band edges", "method": {"name": "r²SCAN with spin–orbit coupling", "program": "dft", "known_error": "In our tests on 11 semiconductors with no atom heavier than tellurium, r²SCAN's split-off energies were typically 5% under the measured ones (in Carrier and Wei, arXiv:cond-mat/0403409), while its gaps are usually too narrow, and its spin splittings have had only one test against measurement (Sakano et al., arXiv:1205.3005)."}, "notes": ["The bands, and so the gap, were made self-consistent with spin–orbit coupling, with no atom moved.", "The crystal has an inversion, which with time reversal keeps every level twofold, so no band's spins are split.", "The remaining notes are on the crystal's structure and ground state.", "Without spin–orbit coupling, a narrow gap in r²SCAN+rVV10 of a compound of Sb, Te, Hg or Tl can be too wide as well as too narrow.", "With spin–orbit coupling a gap in r²SCAN+rVV10 is usually too narrow, so it needn't be nearer the real one than the gap without."], "caution": "The crystal's structure or ground state is in some doubt; see the notes after the results.", "values": {"r²SCAN_gap_without_the_coupling_eV": 1.16, "r²SCAN_gap_with_the_coupling_eV": 0.97, "valence_top_at": "Γ", "conduction_bottom_at": "Γ", "valence_spin_splitting_meV": 0, "valence_spin_splitting_coefficient_α_eV_Å": 0, "conduction_spin_splitting_meV": 0, "conduction_spin_splitting_coefficient_α_eV_Å": 0}, "structure": {"cell": {"a": 13.608, "b": 4.398, "c": 15.959}, "sites": [["Sr", "4c", 0.2405, 0.25, 0.1701], ["Y", "4c", 0.0569, 0.25, 0.3883], ["Y", "4c", 0.0869, 0.25, 0.9063], ["Te", "4c", 0.0957, 0.25, 0.5763], ["Te", "4c", 0.2971, 0.25, 0.8305], ["Te", "4c", 0.371, 0.25, 0.5363], ["Te", "4c", 0.4677, 0.25, 0.2853]], "relaxed_in": "r²SCAN+rVV10", "starting_structure": "a calculated one from the Alexandria database"}, "ground_state": {"method": "r²SCAN+rVV10", "program": "dft", "energy_above_hull_meV_per_atom": 0, "magnetic_order": "none"}, "notes_on_the_results": {"notes": ["Without the coupling, neither edge is a threefold level that lies clear of the other bands, so no split-off energy is given.", "The remaining notes are on the crystal's structure and ground state.", "The ground state's band edges weren't searched for again with spin–orbit coupling, so its gap with that may be too wide."]}, "run_times": {"this_property": ["r²SCAN single point (28 atoms, 12 k-points): 30 s on 4 vCPUs (AMD EPYC).", "r²SCAN single point (28 atoms, 60 k-points): 24 s on 16 vCPUs (AMD EPYC).", "r²SCAN single point with band energies (28 atoms, 12 k-points, bands at 29 k-points): 27 s on 16 vCPUs (AMD EPYC).", "r²SCAN single point with band energies (28 atoms, 12 k-points, bands at 4 k-points): 41 s on 4 vCPUs (AMD EPYC).", "r²SCAN+SOC single point with band energies (28 atoms, 12 k-points, with a search for the band edges over many further k-points): 72 s on 16 vCPUs (AMD EPYC).", "Together these used 38 vCPU-minutes."]}}